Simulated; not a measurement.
{"formula": "LaAgAs2", "space_group": "Fmm2", "property": "orbital make-up of the electronic states", "method": {"name": "r²SCAN, with Löwdin's projections of the states", "program": "our DFT code", "known_error": "In our tests on 61 crystals, our DFT code and VASP agreed within 0.05 eV on a centre and 1 point on a share nine times in ten, but another choice of orbitals often changes a share by 10 to 60% of itself, and typically moves a centre by 0.1 eV, or by 0.3 for an early metal's d and 0.7 for a metal's p."}, "notes": ["Our DFT code projects the states on free atoms' orbitals, made orthogonal by Löwdin's method, and our own script averages over energy, so counts and shares are approximate.", "A shell's centre is the mean energy of the middle 80% of its filled states, over all its element's atoms, and its marks are the means around their 10% and 90% points. Its count includes its share of the bonds, so a formally empty shell has one too.", "Energies are from the Fermi level, and states are counted down to −12 eV, or −17 for La 5d, As 4s and As 4p. A shell may have gaps between its marks, so its centre is a mean and needn't be a level. Weight in a distant band can pull a mark far out, and the centre too.", "Densities of states are of both spins, and are converged to about 5%, except beside narrow peaks and in dips. Those at the Fermi level are averaged over about 0.1 eV, so beside a steep edge they take in its tail.", "The rest of the states lies in shells that aren't named, such as most elements' outer s, or in no orbital, as between the atoms. Most metals' empty p shells aren't projected on, so their neighbours' counts and shares take in part of that weight.", "The d shell of La is wide enough to take in part of the neighbours' states, so its weight in the filled states and at the Fermi level can be too high.", "The f shell of La is empty in the free atom, so its count is mixed in from other states, and its weight in the filled states and at the Fermi level depends much on the projection."], "structure": {"cell": {"a": 5.824, "b": 21.588, "c": 5.806}, "sites": [["La", "8c", 0, 0.1154, 0], ["Ag", "8b", 0.25, 0.25, 0.2484], ["As", "8c", 0, 0.1648, 0.4997], ["As", "8d", 0.2145, 0, 0.2692]], "relaxed_in": "r²SCAN", "starting_structure": "a guess, made by putting other elements into another crystal's structure, and relaxing or resizing it with learned potentials"}, "values": {"filled_shells": {"La 5d": {"electrons_per_atom": 2.1, "centre_eV": null, "lower_mark_eV": null, "upper_mark_eV": -0.7}, "La 4f": {"electrons_per_atom": 0.2, "centre_eV": -1.49, "lower_mark_eV": -5.3, "upper_mark_eV": -0.4}, "Ag 4d": {"electrons_per_atom": 9.8, "centre_eV": -4.56, "lower_mark_eV": -5.5, "upper_mark_eV": -3.0}, "As 4s": {"electrons_per_atom": 1.6, "centre_eV": -10.49, "lower_mark_eV": -12.2, "upper_mark_eV": -6.6}, "As 4p": {"electrons_per_atom": 3.7, "centre_eV": -2.52, "lower_mark_eV": -5.8, "upper_mark_eV": -0.7}}, "states_at_the_fermi_level_per_eV_per_atom": 0.18, "mean_states_per_eV_per_atom_in_ranges_from_the_fermi_level": {"−1.5 to 0 eV": 0.65, "−0.3 to 0 eV": 0.15, "0 to 0.3 eV": 0.15, "0 to 1.5 eV": 0.16}, "shares_at_the_fermi_level_percent": {"As 4p": 65, "La 5d": 15, "La 4f": 7, "Ag 4d": 5, "As 4s": 5, "the rest": 3}, "states_at_the_fermi_level_per_eV_per_atom_of_its_element": {"La 5d": 0.11, "La 4f": 0.048, "Ag 4d": 0.039, "As 4s": 0.017, "As 4p": 0.23}}, "ground_state": {"method": "r²SCAN", "program": "our DFT code", "energy_above_hull_meV_per_atom": 14, "magnetic_order": "none"}, "notes_on_the_results": {"notes": ["Part of La 5d lies far down, among the s bands, which pull its lower mark down to −9.4 eV, and can pull its centre too, which comes out at −2.82 eV, so neither is given as a value.", "Within 1.5 eV of the Fermi level the density of states, per eV and atom and averaged over about 0.1 eV, is highest (0.99) at −1.25 eV. It stays above half of that from −2.03 to −0.48 eV, which reaches beyond those 1.5 eV. Within 1.5 eV of the Fermi level it is lowest (0.091) at +0.40 eV.", "The remaining notes are on the crystal's structure and ground state.", "The crystal lies 14 meV per atom above another structure of this formula, one from the Materials Project in space group Pbcm."]}, "run_times": {"this_property": ["Our DFT code, r²SCAN single point with density of states (8 atoms, 9×9×9 k-mesh, 16×16×16 k-mesh for the density of states): 61 s on 16 vCPUs (AMD EPYC)."]}}